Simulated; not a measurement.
{"step": "Nb(cyclo[CCHCHCHCH])* → Nb* + cyclo[CCHCHCHCH]*", "covered_by": "Si*, 24 in the cell, or 15.6 a nm²", "face": "NbSi₂(10-12)", "about": "Part of a network of reactions for the thermal atomic layer deposition of NbSi2 on itself. The slab was cut from the crystal at rev-vdW-DF2's lattice (a = 4.810, c = 6.607 Å), and is 7.6 Å thick, with its lowest 52% of atoms held and Si outermost. In rev-vdW-DF2 it had the lowest surface energy, by only 1 to 3%, of 24 endings of 6 low-index faces that aren't polar, each in its smallest cell, at chemical potentials midway between those of the film's equilibria with its two neighbouring solids. In rev-vdW-DF2's tests of this slab with Cl, CO and an adatom, a finer k-mesh than the energies' moved an energy of adsorption by up to 0.006 eV (0.5%), a wider cell (where the site was the same) by 0.01 eV (1.0%), and more held layers by 0.03 eV (2.5%), where the percentages are of those energies' mean size.", "method": "Plane-wave PAW DFT in our DFT code. rev-vdW-DF2 made the structures and vibrations, from starts that learned potentials proposed, and r²SCAN+rVV10, optB88-vdW and RPBE are single points on those structures. optB88-vdW is close kin to rev-vdW-DF2, so their agreement shows little. RPBE has no dispersion, so it binds large fragments too weakly, to the slab and to each other. A star marks what is adsorbed. Energies are electronic, with no zero-point energy unless they say so. PET-MAD ran with D3 dispersion. The slab is Nb27Si60, with its lowest 45 atoms held, in a cell of 1.53 nm² by 27.5 Å, with a dipole correction. Its k-mesh is 2×2 shifted for structures and 3×3 shifted for energies, which are extrapolated from a Gaussian smearing of 0.2 eV. Each energy had a search for lower electronic states. rev-vdW-DF2's also tested for a magnet, and the other methods have spin only where it found one. In a bond or a structure the slab's atoms are marked (s) and the layer's (l), and z is from the slab's highest atom under the layer alone. Atoms count as bonded within 1.22 times the sum of their covalent radii plus 0.1 Å, and hollows of different stacking aren't told apart. Wavenumbers are with the slab held still, so by the reduced mass the stretch of a bond to one of its atoms is too low, by up to about half where that atom is much the lighter. The layer is held still too, so the stretch of a heavy atom's bond to one of its light atoms can be several times too low. The layer serves as the surface. Its atoms stay near their places in the lowest arrangement found in which all touch the slab, and none of the slab's moves by over about 1.8 Å. Each energy is taken against that layer alone. Whatever the equation names is added to the whole layer. Whether such a layer would form, or last at a process's temperature, isn't tested here. Each reactant and product is at its lowest found, in a cell of its own with the whole layer.", "the_layer_alone_in_rev-vdW-DF2": {"copies_by_their_bonds": {"Si to 1 Nb and 1 Si": 9, "Si to 1 Si": 5, "Si to 1 Nb and 3 Si": 3, "Si to 2 Nb and 1 Si": 2, "Si to 2 Nb and 2 Si": 2, "Si to 2 Nb and 4 Si": 1, "Si to 1 Nb and 2 Si": 1, "Si to 2 Si": 1}, "contacts_of_bonding_length_between_copies": {"Si–Si": 39}, "it_rebuilds_the_face": "It moves atoms of the slab by up to about 0.9 Å."}, "search": "The learned potential PET-MAD began 64 scans, and refined the lowest.", "known_errors": ["Against 15 barriers of small molecules on Ru, Rh, Ir and NiAl, derived from measurements (three are those of functionals that match molecular beams, one of them RPBE), the mean absolute error was 0.41 eV (46% of the mean size) in rev-vdW-DF2, 0.50 (55%) in r²SCAN+rVV10, 0.35 (39%) in optB88-vdW and 0.16 (18%) in RPBE. On average rev-vdW-DF2 put the 7 from the gas 0.56 eV (77%) too low, the 5 splittings on the surface 0.29 eV (31%) too low and the 3 recombinations 0.28 eV (22%) too high. In rev-vdW-DF2, 29 differences between them of over 0.2 eV (0.87 on average) were 58% off, and 86% had the right sign. So rev-vdW-DF2 missed our pass mark (0.2 eV and 25%, with differences under 50% off and 85% right in sign). RPBE met it. Trends between faces are barely tested. No measured case had a halogen, a precursor or a large ligand, or was on Mo or a silicide.", "In all 26 whole reactions that were checked against tabulated enthalpies (of metal halides, carbonyls and RuO₄), all four methods put the way from the gaseous precursor to the film too far uphill, by a mean 1.6 to 1.9 eV a molecule (47% to 57% of the mean size). Their spread doesn't show this error, and how it's shared among the steps is unknown.", "That check is of clean faces. Among spectators only two values were checked, water's binding among O on Ru and CO's barrier to burning among O on Rh (with 0.44 of a layer, against the measured 0.5), and the mean absolute error was 0.18 eV (20% of the mean size) in rev-vdW-DF2, 0.33 (37%) in r²SCAN+rVV10, 0.18 (21%) in optB88-vdW and 0.27 (30%) in RPBE. These are too few for a pass.", "A lower arrangement may exist. A fragment that is no step's reactant has seldom had such a start.", "Of 161 random states and tops on covered faces, a search twice as long from another seed found one lower by over 0.1 eV for 29 (18%), by 1.12 eV at most, and only a higher one for 25. It found one for 1 of the 2 that had none.", "In 14 random cases with no spin in the narrower cells, VASP's r²SCAN+rVV10 gave the saddles' heights over their two ends within 0.008 eV of this program's on average (1.0% of their mean size), and 0.04 eV at worst."], "outcome": "Its barrier is unknown, which doesn't show that the step is slow. The search with the potential found no path from these reactants to these products.", "reaction_energy_eV": {"covered": {"r²SCAN+rVV10": 0.22, "optB88-vdW": -0.53, "RPBE": 0.29, "signs": "differ"}, "clean": {"rev-vdW-DF2": 1.46, "r²SCAN+rVV10": 1.2, "optB88-vdW": 1.45, "RPBE": 1.72}}, "doubts": ["Some of these results are doubtful; see the notes after them."], "notes_on_the_results": {"doubts": ["Nb(cyclo[CCHCHCHCH])* moves distant atoms of the slab or the layer by up to 0.55 Å, so its energy may include a change of the face itself.", "Nb* moves an atom of the slab or the layer by 1.55 Å, so it doesn't simply lie on the face as that was cut.", "In rev-vdW-DF2 1 of 4 starts of Nb* didn't stay as they were. The lowest of those moved an atom of the surface by 1.7 Å, 1.11 eV above the given state.", "Nb* on the clean face moves an atom of the slab by 0.81 Å, so it doesn't simply lie on the face as that was cut.", "cyclo[CCHCHCHCH]* moves distant atoms of the slab or the layer by up to 1.37 Å, so its energy may include a change of the face itself.", "cyclo[CCHCHCHCH]* on the clean face moves an atom of the slab by 1.01 Å, so it doesn't simply lie on the face as that was cut.", "The layer itself may not last. In rev-vdW-DF2 a structure of it in which a copy rose out of contact with the slab lay 0.68 eV lower, and was set aside."]}, "run_times": ["a search for a fragment's layers with the learned potential PET-MAD (120 atoms): 4,608 s on 16 vCPUs (AMD EPYC).", "anneals by molecular dynamics, and relaxations with a learned potential, and not DFT (111 atoms): 106 s on one shared H100.", "relaxations with a learned potential, and not DFT (111 atoms): 2 s on one shared H100.", "rev-vdW-DF2 relaxation of a slab in our DFT code, 7 runs (111 atoms): 88 to 147 s each on 16 vCPUs (AMD EPYC).", "rev-vdW-DF2 single point on a slab in our DFT code, with a search for lower electronic states (111 atoms): 217 s on 16 vCPUs (AMD EPYC).", "a search for a fragment's poses with the learned potential PET-MAD (121 atoms): 1,270 s on 16 vCPUs (AMD EPYC).", "a search for a step's saddles with the learned potential PET-MAD (121 atoms): 992 s on 16 vCPUs (Intel Xeon)."]}